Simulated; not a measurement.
{"formula": "ZrSi2", "space_group": "Cmcm", "property": "the elastic constants, and the bulk, shear and Young's moduli", "method": {"name": "small strains, starting from the crystal as relaxed in rVV10", "program": "VASP 6.6.1", "run_in": "rVV10", "as_run": ["VASP strained the relaxed crystal, in rVV10."], "in_general": "The cell is strained slightly along each independent direction, its atoms are relaxed, and the elastic constants are read from the stresses, in the ground state's own method and magnetic order. The moduli are Hill's means for a dense polycrystal at 0 K. They say how a perfect crystal gives at first, and nothing of when it yields or breaks. Our DFT code, VASP or ABINIT gives the forces and stresses, and our own scripts fit the constants to them. Outside our DFT code they also relax the atoms, and they correct VASP's stress for its cutoff."}, "notes": ["VASP strained the relaxed crystal, in rVV10."], "structure": {"cell": {"a": 3.718, "b": 14.964, "c": 3.691}, "sites": [["Zr", "4c", 0, 0.1059, 0.25], ["Si", "4c", 0, 0.4477, 0.25], ["Si", "4c", 0, 0.7497, 0.25]], "relaxed_in": "rVV10", "starting_structure": "a measured one from the Crystallography Open Database"}, "values": {"bulk_modulus_in_GPa": 120, "shear_modulus_in_GPa": 91, "Young's_modulus_in_GPa": 219}, "notes_on_the_results": {"notes": ["Elastic constants in GPa (atoms relaxed under strains of about 2%, x along a and y in the plane of a and b): C₁₁ = 224, C₁₂ = 72.4, C₁₃ = 81.1, C₂₂ = 177, C₂₃ = 63.3, C₃₃ = 264, C₄₄ = 99.1, C₅₅ = 118, C₆₆ = 103.", "A polycrystal, by Hill's mean: bulk modulus 120 GPa, shear modulus 91.5 GPa, Young's modulus 219 GPa, Poisson's ratio 0.20."]}, "run_times": {"this_calculation": ["The learned potential PET-OMat, finite-difference Hessian to precondition DFT's relaxation, 6 runs (6 atoms): 8 to 12 s each on 4 vCPUs (Intel Xeon), summing to 61 s.", "VASP, rVV10 relaxation in a fixed cell for the elastic constants, 6 runs (6 atoms, 18×18×18 k-mesh, 3 steps): 37 to 45 min each on 16 vCPUs, summing to 4.1 h.", "Together these used 66 vCPU-hours."]}}